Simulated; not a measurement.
{"formula": "TbScO3", "space_group": "Pnma", "property": "relaxed structure and ground state", "method": {"name": "PBE0", "program": "our DFT code", "in_general": "The crystal is relaxed with density functional theory in our DFT code, a plane-wave PAW code, using PBE0, a hybrid functional with a quarter of exact exchange, with spin. DFT starts from a learned potential's guess (PET-MAD or PET-OMat) where that lies near the starting structure, and from the starting structure too where the guess goes far. A few collinear magnetic orders are tried wherever a moment survives, and the relaxation keeps the starting symmetry unless such an order lowers it. All this is at 0 K, for perfectly ordered crystals, without zero-point energy, spin–orbit coupling, a Hubbard U or long-range dispersion forces. Here r²SCAN relaxes each crystal first and searches its magnetic orders. PBE0 then relaxes it again on a coarser k-mesh, and its energy is corrected to the usual mesh by the change that r²SCAN shows between the two. In HSE06, where we tested it, that leaves an error of about 2 meV per atom in an insulator, and up to 20 in a metal. Where both functionals give a crystal no moments and a gap of over 0.15 eV, and r²SCAN shows that the coarser mesh displaces its structure, that is corrected in the same way.", "caveats": ["Holding 4f in the core can leave false steps in formation energy against La and Lu, which keep it in the valence. We haven't measured them in PBE0. A frozen 4f shell overstates the lanthanides' contraction. In our r²SCAN tests against measured cells, insulators' volumes were typically 2% too large with Pr or Nd and 1 to 2% too small with Dy to Tm, against 0.5% too large with Y, La or Lu.", "Tb's filled 4f level can really lie above the anions' bands, and narrow the gap greatly. Tb₂O₃'s measured optical gap is 3.8 eV (quoted by Gillen et al., arXiv:1208.0503), while in our test HSE06 gave 5.1 with that shell frozen.", "Our PAW files hold the 4f electrons of Tb in the core, as those of a trivalent ion, so its 4f moments and levels are left out unless a method treats that shell by name."]}, "notes": ["Tb is calculated as trivalent, with its 4f electrons held in the core, so their moment and levels are left out. Its PAW file is pslibrary's, regenerated by Quantum ESPRESSO 7.5's atomic code with an added f projector that was set by agreement with VASP."], "values": {"volume_Å3_per_atom": 12.29, "density_g_per_cm3": 6.81, "band_gap_eV": 7.13, "least_direct_gap_eV": 7.13, "magnetic_order_without_4f_moments": "none"}, "structure": {"cell": {"a": 5.712, "b": 7.916, "c": 5.434}, "sites": [["Tb", "4c", 0.0617, 0.25, 0.4803], ["Sc", "4a", 0, 0, 0], ["O", "4c", 0.4456, 0.25, 0.6266], ["O", "8d", 0.195, 0.5664, 0.6928]], "relaxed_in": "PBE0", "starting_structure": "a measured one from the Crystallography Open Database", "before_relaxation": {"space_group": "Pnma", "cell": {"a": 5.729, "b": 7.917, "c": 5.465}, "sites": [["Tb", "4c", 0.0595, 0.25, 0.4836], ["Sc", "4a", 0, 0, 0], ["O", "4c", 0.4449, 0.25, 0.6202], ["O", "8d", 0.2007, 0.5564, 0.6918]]}}, "measured": ["Measured at an unlisted temperature: a = 5.729 Å, b = 7.917 Å and c = 5.465 Å (Liferovich and Mitchell, Journal of Solid State Chemistry 177, 2188, 2004; COD 1534045). The relaxed volume is 0.9% smaller. In the measured cell, the relaxed fractional coordinates put every atom within 0.09 Å of its measured place."], "notes_on_the_results": {"notes": ["Relaxed TbScO₃: space group Pnma, 20 atoms in the primitive cell, 12.29 Å³ per atom, 6.81 g/cm³", "Neighbours: Tb has 8 O (6 at 2.24 to 2.55 and 2 at 2.86 Å) [1 more O at 3.36 Å]. Sc has 6 O (2 at 2.07, 2 at 2.10 and 2 at 2.12 Å) [ScO₆ octahedron, angles 87 to 93°]. O1 has 2 Sc at 2.12 Å and 2 Tb at 2.24 and 2.33 Å. O2 has 2 Sc at 2.07 and 2.10 Å and 3 Tb (1 at 2.27, 1 at 2.55 and 1 at 2.86 Å). The shortest Tb–Sc distance is 3.19 Å, Tb–Tb 3.80 Å and Sc–Sc 3.94 Å.", "Formation energy: −3.726 eV per atom, from hcp Tb (space group P6_3/mmc), hcp Sc (space group P6_3/mmc, ferromagnetic in the lowest state that our search found in PBE0, unlike the real metal) and O₂ molecules.", "Holding 4f in the core can leave false steps in formation energy against La and Lu, which keep it in the valence. We haven't measured them in PBE0. A frozen 4f shell overstates the lanthanides' contraction. In our r²SCAN tests against measured cells, insulators' volumes were typically 2% too large with Pr or Nd and 1 to 2% too small with Dy to Tm, against 0.5% too large with Y, La or Lu. Tb's filled 4f level can really lie above the anions' bands, and narrow the gap greatly. Tb₂O₃'s measured optical gap is 3.8 eV (quoted by Gillen et al., arXiv:1208.0503), while in our test HSE06 gave 5.1 with that shell frozen.", "Magnetism: no moments. Tb's 4f moment is left out, since its 4f electrons are held in the core.", "r²SCAN had relaxed the crystal to 12.31 Å³ per atom.", "Band gap (PBE0): 7.13 eV, direct, at Γ. On this structure r²SCAN's gap is 5.10 eV, and direct."]}, "run_times": {"this_calculation": ["Our DFT code, r²SCAN single point, 4 runs (20 atoms): from 5 s (18 k-points) to 19 s (36 k-points, spin-polarised) on 4 vCPUs (AMD EPYC), summing to 54 s.", "Our DFT code, r²SCAN relaxation (20 atoms, 36 k-points, 6 steps): 21 s on 4 vCPUs (AMD EPYC).", "Our DFT code, PBE0 relaxation (20 atoms, 18 k-points, 4 steps): 3.5 min on 16 vCPUs (AMD EPYC).", "Our DFT code, r²SCAN single point with band energies (20 atoms, 36 k-points, bands at 70 k-points): 14 s on 16 vCPUs (Intel Xeon).", "Our DFT code, r²SCAN single point with band energies (20 atoms, 36 k-points, bands at 4 k-points): 6 s on 4 vCPUs (AMD EPYC).", "Our DFT code, PBE0 single point with band energies (20 atoms, 24 k-points, bands at 1 k-point): 59 s on 16 vCPUs (Intel Xeon).", "Together these used 82 vCPU-minutes."]}}